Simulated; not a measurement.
{"formula": "NpOCl3", "space_group": "P4_2/mnm", "property": "refractive index and optical absorption", "method": {"name": "r²SCAN+rVV10 by independent particles, moved to HSE06's gap, without excitons, local fields, phonons or spin–orbit coupling", "program": "dft", "known_error": "We have no test on magnets, and in our tests on 54 other crystals with direct gaps over 1.2 eV, it missed the refractive index measured below the gap by 3% on average."}, "notes": ["Spin–orbit coupling, which is left out, splits a partly filled f shell, and may change the gap and this spectrum markedly.", "The onsets share the error of HSE06's gap. We have no test on such magnets, and in our tests on four magnetic dioxides of actinides HSE06 missed the measured gap by 0.3 eV on average.", "The remaining notes are on the crystal's structure and ground state.", "A partly filled 5f shell has several states in r²SCAN, and a calculation can end in one that is up to 0.1 eV per atom above the lowest, with another gap and another ranking of the magnetic orders.", "The ground state's moments on neptunium are the spins alone, without the orbital moments that spin–orbit coupling brings. The real moments on neptunium, and their order, may be quite different, or they may vanish.", "r²SCAN puts the filled 5f levels of neptunium too high and the empty ones too low, so the real gap may be much wider than r²SCAN's, as it was by 1.5 to 2 eV in our tests of three dioxides.", "With spin–orbit coupling a gap in r²SCAN+rVV10 is usually too narrow, so it needn't be nearer the real one than the gap without.", "r²SCAN+rVV10 can choose the wrong magnetic order, or give one to a crystal that really has none."], "caution": "The crystal's structure or ground state is in some doubt; see the notes after the results.", "values": {"refractive_index_at_long_wavelengths": 2.0, "electronic_permittivity": 4.0, "refractive_index_at_589_nm": 2.09, "refractive_index_at_589_nm_by_polarisation": {"across c": 2.1, "along c": 2.09}, "birefringence_at_long_wavelengths": 0.002, "birefringence_at_589_nm": 0.008, "abbe_number": null, "onset_of_direct_absorption_at_1_per_μm_eV": 2.7, "onset_above_band_gap_eV": 0.03, "onset_of_direct_absorption_at_10_per_μm_eV": 3.64, "direct_absorption_at_589_nm_per_μm": 0, "efficiency_of_an_ideal_solar_cell_0.5_μm_thick_by_direct_absorption_percent": 7.6}, "structure": {"cell": {"a": 11.213, "c": 4.061}, "sites": [["Np", "4f", 0.1322, 0.1322, 0], ["O", "4g", 0.3722, 0.6278, 0], ["Cl", "4g", 0.1081, 0.8919, 0], ["Cl", "8i", 0.1177, 0.3522, 0]], "relaxed_in": "r²SCAN+rVV10", "starting_structure": "a guess, made by putting other elements into another crystal's structure, and relaxing or resizing it with learned potentials"}, "ground_state": {"method": "r²SCAN+rVV10", "program": "dft", "energy_above_hull_meV_per_atom": 65, "magnetic_order": "antiferromagnetic"}, "notes_on_the_results": {"notes": ["Every transition is moved up by 1.60 eV, which makes the least direct gap 2.67 eV, as in HSE06. That is also its band gap.", "The transition across r²SCAN+rVV10's least direct gap is forbidden or nearly so: its Kane energy 2|p|²/m is under 0.01 eV. No transition at that point up to 3.0 eV higher has a mean Kane energy of 1 eV.", "The polarisations' onsets lie close together: their spread, from where one reaches 1 per μm to where all do, is 0.01 eV.", "Up to 10 eV, the mean ε₂, smoothed by 0.1 eV, has 5 peaks, of which the lowest in energy and the most prominent are 3.4 at 4.3 eV, 3.2 at 6.1 eV, 3.2 at 6.8 eV and 2.8 at 8.9 eV.", "The mean index rises by 0.0991 from 656 to 486 nm, for an Abbe number of 11.0, which doesn't count, since the crystal absorbs at or near those wavelengths.", "Sunlight (AM1.5G) offers 4.3 mA/cm² above the band gap of 2.67 eV, of which a film 500 nm thick on a mirror, with no reflection at its front, absorbs 3.5. With only the radiative loss of a perfect absorber with that gap, a film's efficiency would be 7.6%. That is as uncertain as the absorption near the edge.", "The shift exceeds the gap that it corrects, so the strength of the absorption near the edge is uncertain. Where that absorption is strong, the index is uncertain too, even at long wavelengths. In a magnet one shift for all transitions is crude, and those within an ion's own shell, which colour many such crystals, are missing. Its magnetic order, with its orbitals, has less symmetry than the given structure, and so adds to any difference between polarisations. Domains, or warmth, would average that part out. Local fields would lower the index and the absorption most for light polarised perpendicular to its chains. With Np, spin–orbit coupling could lower the edge by anything from almost nothing to about 1.2 eV, and no value from this spectrum is corrected for that. If p, d or f levels of Np form a band edge, spin–orbit coupling mixes them, which can brighten a weak or forbidden transition, though not one that parity forbids. r²SCAN+rVV10 misplaces the f levels of Np, so the transitions from or to them are unreliable.", "The remaining notes are on the crystal's structure and ground state.", "In its magnetic order, a distortion shifts atoms by up to 0.04 Å, which is averaged out in the structure that is given.", "The ground state's band edges weren't searched for again with spin–orbit coupling, so its gap with that may be too wide."]}, "run_times": {"this_property": ["HSE06 single point with band energies, 2 runs (40 atoms, 4 k-points, bands at 4 k-points, spin-polarised): 14 to 53 min each on 32 vCPUs (Intel Xeon).", "PBEsol+U single point, 2 runs (40 atoms, 4 k-points, spin-polarised): 2.0 to 2.4 min each on 4 vCPUs (Intel Xeon).", "PBEsol+U single point (40 atoms, 4 k-points, spin-polarised): 4.1 min on 16 vCPUs (Intel Xeon).", "PBEsol+U search for the lowest filling of the orbitals (40 atoms, 4 k-points, spin-polarised, light settings): 14 min on 16 vCPUs (Intel Xeon).", "r²SCAN+rVV10 single point with independent-particle optics, 2 runs (40 atoms, 54 k-points, spin-polarised): 6.6 min (1 k-point for the optics, 155 empty bands) and 1.9 h (280 empty bands, k·p interpolation between the k-points) on 16 vCPUs (Intel Xeon).", "Together these used 72 vCPU-hours."]}}